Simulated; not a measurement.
{"fragment": "H", "formula": "H", "covered_by": "hfac*, 2 in the cell, or 1.3 a nm²", "abbreviations": {"hfac": "hexafluoroacetylacetonate, C5HO2F6"}, "face": "Rh(111)", "about": "Part of a network of reactions for the thermal atomic layer deposition of Rh on itself. The slab was cut from the crystal at rev-vdW-DF2's lattice (a = 3.811 Å), and is 6.6 Å thick, with its lowest 50% of atoms held. In rev-vdW-DF2's tests of this slab with Cl, CO and an adatom, a finer k-mesh than the energies' moved an energy of adsorption by up to 0.01 eV (0.6%), a wider cell (where the site was the same) by 0.04 eV (2.1%), and more held layers by 0.06 eV (3.0%), where the percentages are of those energies' mean size. The clean slab has no moment in rev-vdW-DF2, but r²SCAN+rVV10 has a magnetic state that is 3 meV an atom lower, which isn't used.", "method": "Plane-wave PAW DFT in our DFT code. rev-vdW-DF2 made the structures and vibrations, from starts that learned potentials proposed, and r²SCAN+rVV10, optB88-vdW and RPBE are single points on those structures. optB88-vdW is close kin to rev-vdW-DF2, so their agreement shows little. RPBE has no dispersion, so it binds large fragments too weakly, to the slab and to each other. A star marks what is adsorbed. Energies are electronic, with no zero-point energy unless they say so. PET-MAD ran with D3 dispersion. The slab is Rh100, with its lowest 50 atoms held, in a cell of 1.57 nm² by 25 Å, with a dipole correction. Its k-mesh is 2×2 shifted for structures and 3×3 for energies, which are extrapolated from a Gaussian smearing of 0.2 eV. Each energy had a search for lower electronic states. rev-vdW-DF2's also tested for a magnet, and the other methods have spin only where it found one. In a bond or a structure the slab's atoms are marked (s) and the layer's (l), and z is from the slab's highest atom under the layer alone. Atoms count as bonded within 1.22 times the sum of their covalent radii plus 0.1 Å, and hollows of different stacking aren't told apart. Wavenumbers are with the slab held still, so by the reduced mass the stretch of a bond to one of its atoms is too low, by up to about half where that atom is much the lighter. The layer is held still too, so the stretch of a heavy atom's bond to one of its light atoms can be several times too low. The layer's copies are spectators, and whatever the equation names is added to them. Every structure has that same count, which stay whole on the slab but are arranged anew, and its energy is taken against the layer alone, as its own search arranged it, which needn't be the lowest way. What is added can squeeze the spectators into the rest of a small cell, which can cost more than on a wide face at this coverage. Only a metal atom that is added, bare or in a complex, may bond to spectators, and not if one of its ligands is their like. Any other bond to one counts as another species, and so as another step. Whether such a layer would form, or last at a process's temperature, isn't tested here.", "the_layer_alone_in_rev-vdW-DF2": {"copies_by_their_bonds": {"C to 1 Rh (×3); O to 1 Rh; O to 2 Rh": 2}}, "known_errors": ["Against 9 binding energies of H, O and small molecules on Ru, Rh and Ir, derived from measurements, the mean absolute error was 0.33 eV (29% of the mean size) in rev-vdW-DF2, 0.49 (43%) in r²SCAN+rVV10, 0.33 (29%) in optB88-vdW and 0.29 (25%) in RPBE. In rev-vdW-DF2, all of them were too strong. RPBE's error is mostly that of NH₃ and two alkanes, which it binds too weakly or not at all. In rev-vdW-DF2, 7 differences between them of over 0.2 eV (0.61 on average) were 25% off, and 100% had the right sign. So rev-vdW-DF2 missed our pass mark (0.2 eV and 25%, with differences under 50% off and 85% right in sign). Trends between faces are barely tested. No measured case had a halogen, a precursor or a large ligand, or was on Mo or a compound.", "That check is of clean faces. Among spectators only two values were checked, water's binding among O on Ru and CO's barrier to burning among O on Rh (with 0.44 of a layer, against the measured 0.5), and the mean absolute error was 0.18 eV (20% of the mean size) in rev-vdW-DF2, 0.33 (37%) in r²SCAN+rVV10, 0.18 (21%) in optB88-vdW and 0.27 (30%) in RPBE. These are too few for a pass.", "A lower arrangement may exist. A fragment that is no step's reactant has seldom had such a start.", "Of 161 random states and tops on covered faces, a search twice as long from another seed found one lower by over 0.1 eV for 29 (18%), by 1.12 eV at most, and only a higher one for 25. It found one for 1 of the 2 that had none.", "In 14 random cases with no spin in the narrower cells, VASP's r²SCAN+rVV10 gave the saddles' heights over their two ends within 0.008 eV of this program's on average (1.0% of their mean size), and 0.04 eV at worst."], "search": "The learned potential PET-MAD relaxed 73 starts, and then 32 changes to the lowest. Some were set aside, as it bonded to a spectator (3 starts); a spectator broke up (2 starts). Another learned potential relaxed the lowest again. DFT relaxed 4 of the proposed structures.", "reaction": "0.5 H2(g) → H*", "its_energy_eV": {"covered": {"rev-vdW-DF2": -0.5, "r²SCAN+rVV10": -0.61, "optB88-vdW": -0.44, "RPBE": -0.36, "range": "0.25 eV, 52% of their mean size (0.17 eV without RPBE)", "signs": "agree"}, "clean": {"rev-vdW-DF2": -0.52, "r²SCAN+rVV10": -0.64, "optB88-vdW": -0.46, "RPBE": -0.37}}, "rise_from_the_clean_face_eV": {"rev-vdW-DF2": 0.02, "r²SCAN+rVV10": 0.03, "optB88-vdW": 0.02, "RPBE": 0.02, "range": "0.01 eV, of values near zero (0.01 eV without RPBE)", "signs": "too near zero to tell"}, "in_rev-vdW-DF2": {"bonded": "H to 3 Rh", "bonded_on_the_clean_face": "H to 3 Rh", "bonds_to_the_slab_Å": {"H1–Rh(s)": [1.85, 1.85, 1.85]}, "bader_charge_e": -0.16, "work_function_eV": {"the_layer_alone": 5.93, "with_it": 5.92}, "wavenumbers_cm-1": "738 749 1095", "to_the_nearest_spectators_Å": ["H1–F(l) 4.27", "H1–F(l) 4.35"], "structure_Å": "H1 0.00 0.00 0.75; Rh(s) -0.01 -1.58 -0.21; Rh(s) -1.37 0.78 -0.22; Rh(s) 1.36 0.80 -0.22; F(l) 3.76 0.97 2.54; F(l) 2.10 -3.35 2.56"}, "notes": ["Some of the clean face's values are from a cell of another width."], "run_times": ["a search for a fragment's layers with the learned potential PET-MAD (184 atoms): 4,902 s on 16 vCPUs (AMD EPYC).", "anneals by molecular dynamics, and relaxations with a learned potential, and not DFT (128 atoms): 99 s on one shared H100.", "relaxations with a learned potential, and not DFT, 2 runs (128 to 129 atoms): 1 to 2 s each on one shared H100.", "rev-vdW-DF2 relaxation of a slab in our DFT code, 9 runs (128 to 129 atoms): 175 to 821 s each on 16 vCPUs (AMD EPYC, Intel Xeon).", "rev-vdW-DF2 single point on a slab in our DFT code, with a search for lower electronic states, 4 runs (128 to 129 atoms): 104 to 2,424 s each on 16 vCPUs (AMD EPYC, Intel Xeon).", "a search for a fragment's poses with the learned potential PET-MAD (101 atoms): 57 s on 16 vCPUs (AMD EPYC).", "a search for a fragment's poses among spectators with the learned potential PET-MAD (129 atoms): 496 s on 16 vCPUs (Intel Xeon).", "r²SCAN+rVV10 single point on a slab in our DFT code, with a search for lower electronic states, 2 runs (128 to 129 atoms): 448 to 762 s each on 16 vCPUs (AMD EPYC, Intel Xeon).", "optB88-vdW single point on a slab in our DFT code, with a search for lower electronic states, 2 runs (128 to 129 atoms): 171 to 548 s each on 16 vCPUs (Intel Xeon).", "RPBE single point on a slab in our DFT code, with a search for lower electronic states, 2 runs (128 to 129 atoms): 91 to 247 s each on 16 vCPUs (AMD EPYC, Intel Xeon).", "rev-vdW-DF2 force constants of an adsorbate by finite differences in our DFT code (129 atoms): 267 s on 16 vCPUs (AMD EPYC)."]}